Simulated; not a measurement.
{"formula": "Sr2Cu3Ga5", "space_group": "Ibam", "property": "plasma frequency and Fermi velocity", "method": {"name": "r²SCAN", "program": "The DFT code and BoltzTraP2 26.3.1", "known_error": "In our tests on 28 metals, its plasma frequencies missed the measured ones by 13% in the median and were mostly too high, most of all in the magnets Fe and FeSn, at 1.7 and 2.6 times the measured."}, "notes": ["BoltzTraP2 interpolated the bands from 4385 irreducible k-points. The sums over the Fermi surface are at 300 K, without spin–orbit coupling. The plasma frequency is Drude's, unscreened. All electrons are taken to have one mean free path λ, which isn't calculated. Correlations that make electrons heavier are left out."], "values": {"plasma_frequency_eV": 4.53, "rms_fermi_velocity_1e5_m_per_s": 6.16, "resistivity_times_mean_free_path_1e-16_ohm_m2": 15.6, "lowest_plasma_frequency_eV": 4.22, "highest_plasma_frequency_eV": 4.71, "resistivity_times_mean_free_path_along_best_axis_1e-16_ohm_m2": 13.9, "resistivity_times_mean_free_path_along_worst_axis_1e-16_ohm_m2": 18.6}, "structure": {"cell": {"a": 10.485, "b": 12.061, "c": 6.042}, "sites": [["Sr", "8j", 0.2491, 0.3721, 0], ["Cu", "4a", 0, 0, 0.25], ["Cu", "8j", 0.1256, 0.624, 0], ["Ga", "4b", 0.5, 0, 0.25], ["Ga", "8g", 0, 0.2512, 0.25], ["Ga", "8j", 0.134, 0.1171, 0]], "relaxed_in": "r²SCAN", "starting_structure": "a calculated one from the Alexandria database"}, "ground_state": {"method": "r²SCAN", "program": "dft", "energy_above_hull_meV_per_atom": 37, "magnetic_order": "none"}, "notes_on_the_results": {"notes": ["The plasma frequency is 4.71 eV along c, 4.66 along b and 4.22 along a, with a root mean square of 4.53. On their own k-mesh, these sums have 0.40 states per eV and atom at the Fermi level.", "The resistivity times λ is 13.9 × 10⁻¹⁶ Ω m² along c, 14.9 along b and 18.6 along a, with a harmonic mean of 15.6."]}, "run_times": {"this_property": ["r²SCAN single point with band energies, 17 runs (20 atoms, 144 k-points): from 25 s (bands at 51 k-points) to 3.9 min (bands at 731 k-points) on 16 vCPUs, summing to 25 min.", "BoltzTraP2, band interpolation and Boltzmann transport, 5 runs (20 atoms): from 6 s (9 bands, 51 irreducible k-points) to 30 s (9 bands, 1,718 irreducible k-points) on 4 vCPUs (Intel Xeon), summing to 61 s.", "BoltzTraP2, band interpolation and Boltzmann transport (20 atoms, 10 bands, 4,385 irreducible k-points): 82 s on 32 vCPUs (AMD EPYC).", "Together these used 7.3 vCPU-hours."]}}